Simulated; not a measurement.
{"formula": "CsTbGeS4", "space_group": "P2_1", "property": "effective masses", "method": {"name": "r²SCAN+rVV10 without spin–orbit coupling or phonons, as the bare bands' conductivity masses, averaged over each edge's carriers at 300 K", "program": "Our DFT code and BoltzTraP2 26.3.1", "known_error": "We have no test with 4f electrons in the core, and in our tests against HSE06 with spin–orbit coupling, r²SCAN's mean masses were 8% off for the electrons of 12 semiconductors and 13% off for the holes of nine, which were mostly too light."}, "notes": ["A carrier's mass is the harmonic mean over directions.", "The distance to the next band is the least at one k-point, among the states within 0.1 eV of the edge.", "Real 4f levels, which are left out, can lie within the gap, and then take the place of a band edge.", "Values are capped at 50 mₑ. A heavier mass is only rough, and the interpolation's noise can make it far too light.", "Coordinates of k are in the reciprocal axes of the conventional cell.", "The remaining notes are on the crystal's structure and ground state.", "Tb is calculated as trivalent, with its 4f electrons held in the core, so their moment and levels are left out. Its PAW file is pslibrary's, regenerated with an added f projector that was set by agreement with VASP.", "The gap in r²SCAN+rVV10 is usually too narrow, but the 4f levels that are left out, above all Pr's and Tb's, can really lie inside a wide gap, and make the real one narrower still."], "values": {"electron_mass_mₑ": 1.2, "electron_masses_by_direction_mₑ": {"along b": 0.51, "along a": 2.3, "normal to the ab plane": "over 50"}, "electron_density_of_states_mass_mₑ": 2.6, "effective_density_of_conduction_states_at_300_K_per_cm3": 1.1e+20, "conduction_bottom_at": "zone-boundary point k = (0.5, 0, 0)", "distance_to_the_next_conduction_band_eV": 0.3, "hole_mass_mₑ": 1.0, "hole_masses_by_direction_mₑ": {"along b": 0.38, "along a": 4.0, "normal to the ab plane": "over 50"}, "hole_density_of_states_mass_mₑ": 2.7, "effective_density_of_valence_states_at_300_K_per_cm3": 1.1e+20, "valence_top_at": "Γ", "distance_to_the_next_valence_band_eV": 0.03}, "structure": {"cell": {"a": 6.421, "b": 6.726, "c": 9.34, "beta": 109.39}, "sites": [["Cs", "2a", 0.2377, 0, 0.4387], ["Tb", "2a", 0.2703, 0.0224, 0.9537], ["Ge", "2a", 0.2888, 0.4872, 0.1668], ["S", "2a", 0.0671, 0.4224, 0.9345], ["S", "2a", 0.0908, 0.492, 0.317], ["S", "2a", 0.4598, 0.7481, 0.7943], ["S", "2a", 0.4954, 0.7574, 0.19]], "relaxed_in": "r²SCAN+rVV10", "starting_structure": "a calculated one from the Open Quantum Materials Database"}, "ground_state": {"method": "r²SCAN+rVV10", "program": "our DFT code", "energy_above_hull_meV_per_atom": 0, "magnetic_order_without_4f_moments": "none"}, "notes_on_the_results": {"notes": ["Electrons, whose edge lies at the zone-boundary point k = (0.5, 0, 0): 0.51 mₑ along b, 2.30 along a and 80 normal to the ab plane, with a harmonic mean of 1.24. Their density-of-states mass, with all bands and valleys, is 2.62 mₑ. At the edge's own wavevector, the next band lies 0.34 eV higher. Among the states within 0.1 eV of the edge, that vertical distance falls to about 0.30 eV.", "Holes, whose edge lies at Γ: 0.38 mₑ along b, 4.04 along a and 73 normal to the ab plane, with a harmonic mean of 1.03. Their density-of-states mass, with all bands and valleys, is 2.66 mₑ. At the edge's own wavevector, the next band lies 0.12 eV lower. Among the states within 0.1 eV of the edge, that vertical distance falls to about 0.03 eV."]}, "run_times": {"this_property": ["Our DFT code, r²SCAN+rVV10 single point with band energies, 6 runs (14 atoms, 24 k-points): from 18 s (bands at 48 k-points) to 54 s (bands at 258 k-points) on 16 vCPUs, summing to 3.8 min.", "Our DFT code, r²SCAN+rVV10 single point with band energies (14 atoms, 24 k-points, bands at 1 k-point): 21 s on 4 vCPUs (Intel Xeon).", "BoltzTraP2, band interpolation and Boltzmann transport (14 atoms, 7 bands, 664 irreducible k-points): 33 s on 4 vCPUs (AMD EPYC).", "Together these used 64 vCPU-minutes."]}}